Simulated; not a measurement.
{"formula": "ZnCr2O4", "space_group": "Fd-3m", "property": "the electronic and static permittivities, Born charges and optical vibrations at Γ", "method": {"name": "the dielectric response, starting from the crystal as relaxed in r²SCAN0", "program": "our DFT code", "run_in": "r²SCAN, with HSE06's ε∞", "as_run": ["A magnet's response isn't set up here in r²SCAN0, so the crystal was relaxed again in r²SCAN. Its cell is then 1.1% larger, and its gap on the k-mesh is 2.69 eV."], "in_general": "Perturbation theory gives the electronic permittivity and, except in most magnets, the Born charges. Where it can't take the ground state's functional, another stands in. Harmonic vibrations give the ions' part. Against measurements, r²SCAN's electronic permittivity was typically 5% off (HSE06's 2%), at worst 31% high or 66% low, and the top frequency 3%. Across 120 crystals, r²SCAN's static permittivity was typically 4% off below 20, and 21% above. Our DFT code gives the electrons' response and force constants. A repeat uses VASP. Our own scripts take slopes where runs give only forces or Berry phases, impose symmetry and sum rules, find the modes, and apply Gonze and Lee's formulas.", "caveats": ["Our DFT code calculated the vibrations at Γ and the Born charges in r²SCAN, from the forces and the Berry phases with atoms moved, for the relaxed crystal, in its magnetic order and averaged over that order's domains. Perturbation theory here doesn't take that functional with spin, so the electronic permittivity is HSE06's, on the same structure. In our tests HSE06's electronic permittivity was 5% below the measured one in MnO, and 7 to 25% below PBEsol+U's in four oxides."]}, "notes": ["A magnet's response isn't set up here in r²SCAN0, so the crystal was relaxed again in r²SCAN. Its cell is then 1.1% larger, and its gap on the k-mesh is 2.69 eV.", "Our DFT code calculated the vibrations at Γ and the Born charges in r²SCAN, from the forces and the Berry phases with atoms moved, for the relaxed crystal, in its magnetic order and averaged over that order's domains. Perturbation theory here doesn't take that functional with spin, so the electronic permittivity is HSE06's, on the same structure. In our tests HSE06's electronic permittivity was 5% below the measured one in MnO, and 7 to 25% below PBEsol+U's in four oxides."], "values": {"electronic_permittivity": "4.36 (in HSE06, on the structure from r²SCAN)", "static_permittivity": 9.3, "refractive_index": "2.089 (in HSE06, on the structure from r²SCAN)", "birefringence": "0 (in HSE06, on the structure from r²SCAN)", "lowest_optical_vibration_at_Γ_in_cm⁻¹": "182 (in r²SCAN)", "highest_vibration_at_Γ_without_the_longitudinal_shift_in_cm⁻¹": "687 (in r²SCAN)", "highest_vibration_at_Γ_with_the_longitudinal_shift_in_cm⁻¹": 716}, "structure": {"origin_choice": 2, "cell": {"a": 8.286}, "sites": [["Zn", "8a", 0.125, 0.125, 0.125], ["Cr", "16d", 0.5, 0.5, 0.5], ["O", "32e", 0.2615, 0.2615, 0.2615]], "relaxed_in": "r²SCAN0", "starting_structure": "a measured one from the Crystallography Open Database"}, "notes_on_the_results": {"notes": ["Electronic permittivity ε∞, with the ions held: 4.36. Well below the gap and above the vibrations, the mean gives a refractive index of 2.089.", "Born charges in e, as means over directions: Zn +2.31, Cr +2.98 (principal values +2.37, +2.37 and +4.21), O −2.07.", "Static permittivity, with the ions free and the cell held: 9.29. Of the 4.92 that the ions add to the mean, 3.25 comes from the vibration at 485 cm⁻¹ (kinetic energy 66% O and 34% Cr), 0.73 from that at 182 cm⁻¹ (55% Zn, 30% Cr and 14% O) and 0.55 from that at 608 cm⁻¹ (78% O and 22% Cr). The polar vibrations' mean frequency, weighted by what each adds and taken over inverse squares, is 349 cm⁻¹.", "Optical vibrations at Γ, without the longitudinal shift, in cm⁻¹: 182* (×3), 183 (×3), 207 (×3), 304 (×2), 359* (×3), 433 (×3), 445, 453 (×2), 459 (×3), 485* (×3), 488 (×2), 507 (×3), 603 (×3), 608* (×3), 655, 687. Those marked * are infrared-active. The lowest one's kinetic energy is 55% Zn, 30% Cr and 14% O, and the highest one's 100% O. With the field that a long polar wave brings, the highest frequency in any direction is 716 cm⁻¹, and that vibration's kinetic energy is 71% O and 26% Cr.", "For comparison, the crystal was relaxed again and calculated wholly in PBEsol, with a U of 2.8 eV on Cr. Its volume there is 0.1% smaller. That gives a mean electronic permittivity of 5.23 and a static one of 9.85, with the lowest vibration at 178 cm⁻¹."]}, "run_times": {"this_calculation": ["Our DFT code, r²SCAN single point (28 atoms, 36 k-points, spin-polarised): 76 s on 4 vCPUs (Intel Xeon).", "Our DFT code, r²SCAN single point (28 atoms, 150 k-points, spin-polarised): 22 s on 16 vCPUs (AMD EPYC).", "Our DFT code, r²SCAN relaxation (28 atoms, 36 k-points, spin-polarised, 5 steps): 42 s on 16 vCPUs (AMD EPYC).", "Our DFT code, r²SCAN single point with band energies, 3 runs (28 atoms, 150 k-points, spin-polarised): from 37 s (bands at 19 k-points) to 58 s (bands at 65 k-points) on 16 vCPUs (AMD EPYC), summing to 2.3 min.", "Our DFT code, r²SCAN finite-difference Γ-point phonons with their ground state (28 atoms, 64 k-points, spin-polarised): 10 min on 16 vCPUs (AMD EPYC).", "Our DFT code, r²SCAN single point with Berry-phase polarisation, 12 runs (28 atoms, 100 k-points, spin-polarised): 57 s to 6.1 min each on 16 vCPUs, summing to 31 min.", "Our DFT code, HSE06 single point (28 atoms, 3×3×3 k-mesh, spin-polarised): 2.3 min on 16 vCPUs (AMD EPYC).", "Our DFT code, HSE06 DFPT permittivity and Born charges with their ground state (28 atoms, 3×3×3 k-mesh, spin-polarised): 14 min on 32 vCPUs (Intel Xeon).", "Our DFT code, PBEsol+U single point, 2 runs (28 atoms, spin-polarised): 20 s (36 k-points) and 56 s (150 k-points) on 4 vCPUs (AMD EPYC).", "Our DFT code, PBEsol+U relaxation (28 atoms, 36 k-points, spin-polarised, 4 steps): 23 s on 16 vCPUs (AMD EPYC).", "Our DFT code, PBEsol+U single point with band energies, 3 runs (28 atoms, 150 k-points, spin-polarised): from 26 s (bands at 19 k-points) to 53 s (bands at 65 k-points) on 16 vCPUs (AMD EPYC), summing to 1.9 min.", "Our DFT code, PBEsol+U DFPT Γ-point phonons, permittivity and Born charges with their ground state (28 atoms, 64 k-points, spin-polarised): 21 min on 16 vCPUs (AMD EPYC).", "Together these used 27 vCPU-hours."]}}